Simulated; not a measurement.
{"material": "amorphous AlLuO₃ on InAs", "family": "amorphous insulators on silicon, germanium and other cubic channels", "design": {"channel": "InAs", "host": "Al", "guest": "Lu", "share": 0.5, "nitrogen": 0}, "what": "one periodic stack of amorphous AlLuO₃ and InAs(001), with two interfaces", "formula": "Al33In48Lu33As40O111", "method": "A stack is periodic, with two abrupt interfaces on InAs(001), and has no native oxide, interlayer, hydrogen or fixed charge. Both of the channel's faces end in In. The insulator has just enough extra anions to take the electrons of the faces' cut bonds. The insulator was melted and quenched between the faces by the learned potential PET-MAD, with every mass set to 25 u, under restraints that keep the channel whole, its back bonds free of anions, the anions apart and the film unpolarised. Then r²SCAN relaxed it for up to about eight steps at one k-point, with the channel's inner planes held, and lined up the two sides by the potentials at their atoms. The insulator's edges are medians over 6 cells of the glass alone, which PET-MAD quenched and r²SCAN relaxed. They are from PBE0 with 1/ε∞ of exact exchange, in one snapshot of PET-MAD's zero-point and 300 K vibrations. The channel's edges are HSE06's at r²SCAN's lattice, with the valence edge raised as spin–orbit coupling raises r²SCAN's. The code is our DFT code, but for the channel's lattice and spin–orbit shift and the glass's ε∞, which are VASP's.", "check_against_measurements": {"summary": "This method failed its check, against internal photoemission from one group on 12 channels and photoemission from seven groups on silicon. Between channels, a change in the insulator's conduction edge over the channel's valence edge was 0.68 eV off (root mean square), where 0.5 was allowed and predicting no change gives 0.70. A change of insulator was 0.69 eV off for electrons, against 0.64, and 0.87 for holes, against 0.92. Without silica, both were about twice as far off as predicting no change. Against internal photoemission, the conduction edges of insulators other than silica lay 0.5 eV too low on silicon, on average, and 0.5 eV too high on germanium. Barriers for holes were 0.7 eV too high on average, and Al₂O₃'s and HfO₂'s on silicon 0.9 to 2.3 eV too high. Nine of the alloy channels weren't compared, SiGe among them. The channel's gap, which the barrier for electrons subtracts, is unchecked, as are the density, the permittivity and the bonds.", "properties": {}}, "caveats": ["The potential feels no long-range field, and it sets where the ions near the interface end up, and so the interface's dipole. Melting eight pairs again in r²SCAN moved their mean barriers by up to 0.7 eV, and the standard errors leave that out.", "A stack has a gap if r²SCAN gives it over 0.3 eV at its one k-point. The others are averaged in, and the mean is unsound if they are the majority.", "By our own rule, a cell is partly crystallised if its cations' strongest Bragg peak is over half a perfect crystal's. Glassy ones have 0.15 to 0.4 of it, and some lie between.", "The hybrid's gaps of these glasses can miss those of real films by about 2 eV either way. Silica's is 9.9 eV against a measured 8.9 (Afanas'ev and Stesmans, 2000)."], "against_photoemission": "This very pair wasn't compared. In the check's Al₂O₃ on InAs, the insulator's conduction edge over the channel's valence edge is 0.26 eV above one group's measured value, and the barrier for holes is 0.80 eV above what follows from that group's gap of the insulator. This design may miss by another amount.", "this_stack": {"electron_barrier_ev": 3.561, "hole_barrier_ev": 2.6, "r2scan_gap_at_one_k_point_ev": 1.287}, "mean_of_all_stacks": {"electron_barrier_ev": 3.358, "hole_barrier_ev": 2.803, "percent_with_a_gap": 100.0}, "partly_crystallised": false, "strongest_bragg_peak_of_the_cations": 0.138, "mean_atom_of_the_channel_faces": {"bonds_to_insulator_anions": 2.25, "bonds_to_insulator_cations": 0.125, "bonds_along_the_face": 0.0, "share_with_under_four_bonds": 0.125}, "largest_force_left_ev_angstrom": 0.1, "quench_ps": 13.8, "structure_from_learned_potential": {"lattice_angstrom": [[12.219, 0.0, 0.0], [0.0, 12.219, 0.0], [0.0, 0.0, 32.991]], "sites_fractional": [["In", 0.9588, 0.0014, 0.4528], ["In", 0.2809, 0.2139, 0.4783], ["In", 0.0052, 0.4919, 0.4598], ["In", 0.2242, 0.7104, 0.4574], ["In", 0.562, 0.0333, 0.4625], ["In", 0.7499, 0.3033, 0.469], ["In", 0.5443, 0.5666, 0.4659], ["In", 0.7553, 0.7712, 0.4503], ["As", 0.1418, 0.3548, 0.4245], ["As", 0.3908, 0.1189, 0.42], ["As", 0.1215, 0.8812, 0.4189], ["As", 0.3787, 0.6193, 0.4166], ["As", 0.6243, 0.4061, 0.418], ["As", 0.8559, 0.1542, 0.4166], ["As", 0.6259, 0.8893, 0.4078], ["As", 0.8835, 0.6274, 0.4155], ["In", 0.0066, 0.2551, 0.372], ["In", 0.2549, 0.0032, 0.3714], ["In", 0.0043, 0.7545, 0.3692], ["In", 0.2473, 0.4884, 0.3721], ["In", 0.5039, 0.2584, 0.3728], ["In", 0.7589, 0.0128, 0.3669], ["In", 0.4968, 0.7513, 0.3689], ["In", 0.7568, 0.5068, 0.3687], ["As", 0.125, 0.125, 0.3241], ["As", 0.375, 0.375, 0.3241], ["As", 0.125, 0.625, 0.3241], ["As", 0.375, 0.875, 0.3241], ["As", 0.625, 0.125, 0.3241], ["As", 0.875, 0.375, 0.3241], ["As", 0.625, 0.625, 0.3241], ["As", 0.875, 0.875, 0.3241], ["In", 0.0, 0.0, 0.2778], ["In", 0.25, 0.25, 0.2778], ["In", 0.0, 0.5, 0.2778], ["In", 0.25, 0.75, 0.2778], ["In", 0.5, 0.0, 0.2778], ["In", 0.75, 0.25, 0.2778], ["In", 0.5, 0.5, 0.2778], ["In", 0.75, 0.75, 0.2778], ["As", 0.125, 0.375, 0.2315], ["As", 0.375, 0.125, 0.2315], ["As", 0.125, 0.875, 0.2315], ["As", 0.375, 0.625, 0.2315], ["As", 0.625, 0.375, 0.2315], ["As", 0.875, 0.125, 0.2315], ["As", 0.625, 0.875, 0.2315], ["As", 0.875, 0.625, 0.2315], ["In", 0.0, 0.25, 0.1852], ["In", 0.25, 0.0, 0.1852], ["In", 0.0, 0.75, 0.1852], ["In", 0.25, 0.5, 0.1852], ["In", 0.5, 0.25, 0.1852], ["In", 0.75, 0.0, 0.1852], ["In", 0.5, 0.75, 0.1852], ["In", 0.75, 0.5, 0.1852], ["As", 0.125, 0.125, 0.1389], ["As", 0.375, 0.375, 0.1389], ["As", 0.125, 0.625, 0.1389], ["As", 0.375, 0.875, 0.1389], ["As", 0.625, 0.125, 0.1389], ["As", 0.875, 0.375, 0.1389], ["As", 0.625, 0.625, 0.1389], ["As", 0.875, 0.875, 0.1389], ["In", 0.9873, 0.0141, 0.0944], ["In", 0.2431, 0.2563, 0.0927], ["In", 0.9941, 0.5064, 0.094], ["In", 0.2468, 0.7518, 0.0928], ["In", 0.5045, 0.9933, 0.0927], ["In", 0.7421, 0.2573, 0.0929], ["In", 0.498, 0.5001, 0.0911], ["In", 0.7522, 0.7473, 0.0932], ["As", 0.1315, 0.3979, 0.0478], ["As", 0.3596, 0.1102, 0.0481], ["As", 0.0989, 0.8716, 0.0512], ["As", 0.373, 0.6311, 0.0434], ["As", 0.628, 0.3826, 0.0416], ["As", 0.8654, 0.1358, 0.0453], ["As", 0.6411, 0.8823, 0.045], ["As", 0.8451, 0.5971, 0.0479], ["In", 0.9754, 0.2952, 0.0088], ["In", 0.2266, 0.9817, 0.0048], ["In", 0.9605, 0.7417, 0.012], ["In", 0.2307, 0.5413, 0.9913], ["In", 0.5068, 0.2288, 0.0123], ["In", 0.7945, 0.9795, 0.9937], ["In", 0.533, 0.7338, 0.0041], ["In", 0.7354, 0.484, 0.9738], ["Al", 0.0794, 0.5075, 0.8587], ["O", 0.1058, 0.6131, 0.4901], ["O", 0.0555, 0.3848, 0.5718], ["Lu", 0.8361, 0.968, 0.6236], ["O", 0.0894, 0.3959, 0.7272], ["O", 0.2506, 0.0769, 0.8702], ["O", 0.5381, 0.1519, 0.565], ["O", 0.6569, 0.7131, 0.7281], ["O", 0.3052, 0.2403, 0.934], ["O", 0.0648, 0.8432, 0.8327], ["O", 0.6347, 0.4006, 0.684], ["O", 0.1972, 0.9827, 0.646], ["Al", 0.5668, 0.6586, 0.7698], ["O", 0.0398, 0.0555, 0.5049], ["O", 0.3143, 0.6337, 0.8163], ["O", 0.6186, 0.1826, 0.4845], ["O", 0.0275, 0.8176, 0.5261], ["O", 0.8335, 0.8134, 0.9768], ["Lu", 0.8109, 0.6573, 0.7559], ["O", 0.1141, 0.7078, 0.7612], ["Al", 0.4529, 0.8318, 0.8365], ["Al", 0.3792, 0.8671, 0.931], ["O", 0.6916, 0.9367, 0.7726], ["O", 0.9242, 0.5307, 0.7464], ["O", 0.0389, 0.6291, 0.8812], ["O", 0.6825, 0.5821, 0.794], ["Al", 0.7333, 0.0595, 0.796], ["O", 0.493, 0.1801, 0.6848], ["O", 0.7778, 0.8768, 0.6751], ["Lu", 0.1321, 0.8204, 0.6227], ["Al", 0.4158, 0.3214, 0.7997], ["Lu", 0.413, 0.2688, 0.6393], ["O", 0.4836, 0.8844, 0.5699], ["O", 0.2478, 0.5637, 0.7138], ["Al", 0.5356, 0.7251, 0.6966], ["Al", 0.0078, 0.4347, 0.7702], ["O", 0.0665, 0.2344, 0.9592], ["O", 0.8993, 0.988, 0.5623], ["Lu", 0.3437, 0.6097, 0.885], ["Al", 0.6318, 0.2446, 0.835], ["O", 0.3579, 0.3297, 0.5125], ["Al", 0.2256, 0.2089, 0.8485], ["Lu", 0.7074, 0.1174, 0.5439], ["O", 0.357, 0.8113, 0.8799], ["Lu", 0.2157, 0.9153, 0.8491], ["Lu", 0.531, 0.3037, 0.5312], ["Al", 0.3751, 0.1672, 0.721], ["O", 0.5206, 0.6488, 0.8925], ["O", 0.2712, 0.2653, 0.5931], ["O", 0.9355, 0.7455, 0.7162], ["O", 0.5619, 0.1882, 0.875], ["O", 0.6005, 0.6069, 0.9704], ["O", 0.3953, 0.0094, 0.9281], ["Lu", 0.9851, 0.5186, 0.9372], ["Lu", 0.3594, 0.923, 0.669], ["O", 0.8006, 0.4582, 0.6025], ["O", 0.0914, 0.1434, 0.5852], ["Al", 0.2464, 0.5077, 0.8134], ["O", 0.3559, 0.2683, 0.8434], ["O", 0.4763, 0.4005, 0.588], ["Lu", 0.0701, 0.5449, 0.6086], ["O", 0.5514, 0.8942, 0.8699], ["O", 0.319, 0.4201, 0.783], ["O", 0.6417, 0.9694, 0.5129], ["O", 0.9391, 0.075, 0.6555], ["O", 0.2225, 0.4911, 0.8652], ["O", 0.4102, 0.0489, 0.6201], ["O", 0.5294, 0.4872, 0.5198], ["O", 0.1718, 0.9872, 0.7799], ["O", 0.8403, 0.1405, 0.7744], ["O", 0.715, 0.7753, 0.8956], ["Al", 0.8939, 0.8679, 0.5328], ["Lu", 0.4683, 0.3072, 0.9095], ["O", 0.6228, 0.6415, 0.5755], ["O", 0.7683, 0.9989, 0.8437], ["O", 0.6255, 0.4208, 0.9281], ["Al", 0.0384, 0.1014, 0.9412], ["O", 0.9526, 0.8254, 0.6304], ["O", 0.7921, 0.7934, 0.5583], ["O", 0.5516, 0.3658, 0.8186], ["Lu", 0.6143, 0.2431, 0.7236], ["O", 0.9832, 0.4929, 0.6626], ["O", 0.6733, 0.0099, 0.5982], ["O", 0.3137, 0.7762, 0.6331], ["Al", 0.0111, 0.3647, 0.6832], ["O", 0.8772, 0.1963, 0.5517], ["O", 0.4986, 0.6087, 0.6684], ["Lu", 0.7957, 0.4619, 0.6654], ["O", 0.1737, 0.0495, 0.9493], ["Al", 0.577, 0.7767, 0.9038], ["O", 0.879, 0.3139, 0.6917], ["O", 0.4183, 0.4741, 0.9169], ["Lu", 0.0645, 0.6097, 0.7106], ["Al", 0.5194, 0.4826, 0.695], ["O", 0.9417, 0.0144, 0.9612], ["O", 0.7206, 0.3562, 0.7636], ["O", 0.2143, 0.9097, 0.5712], ["O", 0.7735, 0.2664, 0.842], ["O", 0.9793, 0.111, 0.8919], ["O", 0.5241, 0.859, 0.6792], ["Al", 0.5218, 0.5416, 0.5696], ["O", 0.2792, 0.8469, 0.9691], ["Lu", 0.2894, 0.6944, 0.7552], ["O", 0.2834, 0.2183, 0.6803], ["O", 0.3894, 0.6005, 0.5746], ["O", 0.112, 0.1912, 0.8156], ["Lu", 0.0137, 0.8351, 0.7721], ["Al", 0.5447, 0.5392, 0.9272], ["O", 0.2785, 0.647, 0.9413], ["O", 0.2673, 0.082, 0.5189], ["Lu", 0.2639, 0.0751, 0.5847], ["Al", 0.8143, 0.277, 0.7913], ["Lu", 0.7142, 0.8351, 0.8282], ["Lu", 0.6542, 0.9418, 0.7103], ["Lu", 0.1086, 0.1159, 0.6678], ["Al", 0.5274, 0.0182, 0.59], ["O", 0.3786, 0.0247, 0.7276], ["O", 0.3985, 0.4155, 0.6785], ["O", 0.9536, 0.603, 0.5597], ["Al", 0.9839, 0.1028, 0.5513], ["O", 0.915, 0.8201, 0.8986], ["Al", 0.1407, 0.1301, 0.7691], ["Lu", 0.8771, 0.1472, 0.7095], ["Lu", 0.6242, 0.8095, 0.5413], ["O", 0.8071, 0.6435, 0.654], ["O", 0.6291, 0.1591, 0.7918], ["O", 0.89, 0.4065, 0.9734], ["O", 0.0999, 0.4963, 0.8047], ["O", 0.4514, 0.269, 0.7516], ["Al", 0.183, 0.7515, 0.9479], ["O", 0.9846, 0.4223, 0.8819], ["O", 0.1505, 0.4427, 0.9499], ["Al", 0.2862, 0.0999, 0.9217], ["Lu", 0.9815, 0.2597, 0.857], ["O", 0.1577, 0.6841, 0.574], ["Al", 0.2972, 0.9414, 0.758], ["O", 0.1439, 0.2782, 0.8835], ["O", 0.2586, 0.2017, 0.7552], ["O", 0.2716, 0.8427, 0.721], ["O", 0.6265, 0.7078, 0.4865], ["O", 0.5087, 0.823, 0.9478], ["O", 0.7192, 0.0123, 0.9378], ["Lu", 0.3107, 0.6009, 0.652], ["Lu", 0.5671, 0.0541, 0.9141], ["O", 0.4548, 0.7098, 0.7404], ["Lu", 0.7943, 0.6337, 0.5893], ["O", 0.8858, 0.4036, 0.4897], ["Lu", 0.3396, 0.7733, 0.5672], ["Lu", 0.1732, 0.9328, 0.5108], ["Lu", 0.8761, 0.3698, 0.5534], ["O", 0.7082, 0.3138, 0.5329], ["Lu", 0.8586, 0.9885, 0.8999], ["Al", 0.8211, 0.7447, 0.9295], ["O", 0.0809, 0.6697, 0.9724], ["Al", 0.6289, 0.4514, 0.7841], ["O", 0.8528, 0.8875, 0.4814], ["O", 0.127, 0.6656, 0.6546], ["O", 0.2281, 0.479, 0.6176], ["O", 0.0834, 0.2845, 0.6495], ["Lu", 0.3139, 0.4321, 0.5647], ["Al", 0.1736, 0.309, 0.9337], ["Al", 0.8708, 0.7678, 0.6696], ["O", 0.5531, 0.7536, 0.8113], ["O", 0.2872, 0.7986, 0.5045], ["O", 0.1458, 0.8228, 0.9041], ["O", 0.9431, 0.333, 0.796], ["O", 0.8357, 0.6065, 0.9402], ["Al", 0.0332, 0.7704, 0.8768], ["O", 0.0497, 0.1231, 0.7278], ["O", 0.5354, 0.5103, 0.7487], ["Lu", 0.2695, 0.3737, 0.7222], ["O", 0.8594, 0.7747, 0.7973], ["Al", 0.0584, 0.6799, 0.5354], ["Al", 0.1256, 0.2837, 0.5987], ["O", 0.3506, 0.8842, 0.804], ["O", 0.5271, 0.1902, 0.9536], ["O", 0.7094, 0.105, 0.7036]]}, "structure_after_r2scan": {"lattice_angstrom": [[12.219, 0.0, 0.0], [0.0, 12.219, 0.0], [0.0, 0.0, 32.991]], "sites_fractional": [["In", 0.9652, 0.9934, 0.452], ["In", 0.2835, 0.2054, 0.4785], ["In", 0.0067, 0.487, 0.4593], ["In", 0.2275, 0.7034, 0.4564], ["In", 0.5638, 0.0242, 0.4629], ["In", 0.7535, 0.2942, 0.4688], ["In", 0.5486, 0.5584, 0.4659], ["In", 0.7565, 0.7674, 0.4505], ["As", 0.1435, 0.3515, 0.4241], ["As", 0.3928, 0.1125, 0.4198], ["As", 0.1242, 0.8734, 0.4174], ["As", 0.3818, 0.6109, 0.4162], ["As", 0.6265, 0.3985, 0.4179], ["As", 0.8595, 0.1475, 0.4169], ["As", 0.6262, 0.8834, 0.4076], ["As", 0.8832, 0.6228, 0.416], ["In", 0.006, 0.2538, 0.3724], ["In", 0.2538, 0.0014, 0.3718], ["In", 0.0011, 0.7509, 0.3693], ["In", 0.2453, 0.4868, 0.3721], ["In", 0.5025, 0.2557, 0.3733], ["In", 0.7574, 0.0105, 0.3676], ["In", 0.4942, 0.748, 0.3693], ["In", 0.7553, 0.5047, 0.369], ["As", 0.125, 0.125, 0.3241], ["As", 0.375, 0.375, 0.3241], ["As", 0.125, 0.625, 0.3241], ["As", 0.375, 0.875, 0.3241], ["As", 0.625, 0.125, 0.3241], ["As", 0.875, 0.375, 0.3241], ["As", 0.625, 0.625, 0.3241], ["As", 0.875, 0.875, 0.3241], ["In", 0.0, 0.0, 0.2778], ["In", 0.25, 0.25, 0.2778], ["In", 0.0, 0.5, 0.2778], ["In", 0.25, 0.75, 0.2778], ["In", 0.5, 0.0, 0.2778], ["In", 0.75, 0.25, 0.2778], ["In", 0.5, 0.5, 0.2778], ["In", 0.75, 0.75, 0.2778], ["As", 0.125, 0.375, 0.2315], ["As", 0.375, 0.125, 0.2315], ["As", 0.125, 0.875, 0.2315], ["As", 0.375, 0.625, 0.2315], ["As", 0.625, 0.375, 0.2315], ["As", 0.875, 0.125, 0.2315], ["As", 0.625, 0.875, 0.2315], ["As", 0.875, 0.625, 0.2315], ["In", 0.0, 0.25, 0.1852], ["In", 0.25, 0.0, 0.1852], ["In", 0.0, 0.75, 0.1852], ["In", 0.25, 0.5, 0.1852], ["In", 0.5, 0.25, 0.1852], ["In", 0.75, 0.0, 0.1852], ["In", 0.5, 0.75, 0.1852], ["In", 0.75, 0.5, 0.1852], ["As", 0.125, 0.125, 0.1389], ["As", 0.375, 0.375, 0.1389], ["As", 0.125, 0.625, 0.1389], ["As", 0.375, 0.875, 0.1389], ["As", 0.625, 0.125, 0.1389], ["As", 0.875, 0.375, 0.1389], ["As", 0.625, 0.625, 0.1389], ["As", 0.875, 0.875, 0.1389], ["In", 0.9891, 0.0126, 0.0937], ["In", 0.2446, 0.2551, 0.0924], ["In", 0.9955, 0.5048, 0.0933], ["In", 0.2484, 0.7503, 0.0922], ["In", 0.5044, 0.9937, 0.092], ["In", 0.7436, 0.2555, 0.0923], ["In", 0.499, 0.499, 0.0905], ["In", 0.7518, 0.7476, 0.0923], ["As", 0.1357, 0.3976, 0.0474], ["As", 0.36, 0.1096, 0.0469], ["As", 0.1002, 0.8683, 0.0507], ["As", 0.3746, 0.6295, 0.0427], ["As", 0.63, 0.3818, 0.0412], ["As", 0.8681, 0.1345, 0.0448], ["As", 0.642, 0.8838, 0.0439], ["As", 0.8442, 0.5948, 0.0478], ["In", 0.9805, 0.2927, 0.0084], ["In", 0.2293, 0.9778, 0.0041], ["In", 0.9633, 0.7367, 0.0111], ["In", 0.2344, 0.5402, 0.9894], ["In", 0.508, 0.2277, 0.0107], ["In", 0.7996, 0.9768, 0.993], ["In", 0.5357, 0.7316, 0.0036], ["In", 0.7396, 0.4824, 0.9732], ["Al", 0.0825, 0.5042, 0.8573], ["O", 0.1091, 0.6068, 0.4883], ["O", 0.0606, 0.3745, 0.5708], ["Lu", 0.8432, 0.9602, 0.6229], ["O", 0.0952, 0.3878, 0.7259], ["O", 0.2561, 0.0726, 0.8701], ["O", 0.5431, 0.1413, 0.5637], ["O", 0.6634, 0.7067, 0.7274], ["O", 0.3096, 0.2369, 0.9342], ["O", 0.0696, 0.8381, 0.8318], ["O", 0.6413, 0.3936, 0.6841], ["O", 0.2026, 0.9738, 0.645], ["Al", 0.5727, 0.653, 0.7693], ["O", 0.0468, 0.0478, 0.5035], ["O", 0.3203, 0.6274, 0.8151], ["O", 0.624, 0.1725, 0.4838], ["O", 0.0338, 0.8094, 0.5247], ["O", 0.8368, 0.8102, 0.9767], ["Lu", 0.817, 0.6493, 0.755], ["O", 0.1195, 0.698, 0.7608], ["Al", 0.4595, 0.8282, 0.8358], ["Al", 0.3832, 0.864, 0.9303], ["O", 0.7005, 0.9299, 0.7721], ["O", 0.9295, 0.5223, 0.7449], ["O", 0.0415, 0.6255, 0.8803], ["O", 0.6883, 0.5768, 0.7938], ["Al", 0.7405, 0.0529, 0.7953], ["O", 0.4985, 0.175, 0.6843], ["O", 0.7835, 0.8685, 0.674], ["Lu", 0.1364, 0.812, 0.6212], ["Al", 0.4216, 0.3145, 0.7994], ["Lu", 0.4179, 0.2612, 0.6388], ["O", 0.4886, 0.8752, 0.5693], ["O", 0.2533, 0.556, 0.7129], ["Al", 0.5423, 0.7176, 0.6957], ["Al", 0.0138, 0.4272, 0.7688], ["O", 0.0707, 0.2314, 0.9591], ["O", 0.9072, 0.978, 0.5615], ["Lu", 0.3481, 0.6069, 0.8839], ["Al", 0.6392, 0.2393, 0.8341], ["O", 0.362, 0.3199, 0.5121], ["Al", 0.2308, 0.2041, 0.848], ["Lu", 0.713, 0.1074, 0.5425], ["O", 0.3619, 0.8079, 0.8792], ["Lu", 0.2212, 0.9113, 0.8475], ["Lu", 0.5361, 0.2941, 0.5305], ["Al", 0.3811, 0.1608, 0.7207], ["O", 0.5254, 0.6447, 0.8925], ["O", 0.2759, 0.256, 0.5923], ["O", 0.9415, 0.7377, 0.715], ["O", 0.5693, 0.1846, 0.8744], ["O", 0.6019, 0.6022, 0.971], ["O", 0.4004, 0.0064, 0.9286], ["Lu", 0.9899, 0.5145, 0.9359], ["Lu", 0.3651, 0.9144, 0.6681], ["O", 0.8071, 0.4494, 0.6013], ["O", 0.0974, 0.1337, 0.5836], ["Al", 0.2513, 0.5014, 0.8127], ["O", 0.3619, 0.2636, 0.8438], ["O", 0.4829, 0.3911, 0.5874], ["Lu", 0.0755, 0.5356, 0.607], ["O", 0.5556, 0.891, 0.8699], ["O", 0.3244, 0.4128, 0.7828], ["O", 0.6473, 0.9589, 0.512], ["O", 0.947, 0.0649, 0.6555], ["O", 0.2254, 0.4894, 0.8647], ["O", 0.4165, 0.04, 0.6198], ["O", 0.5338, 0.4781, 0.5193], ["O", 0.1796, 0.9816, 0.7801], ["O", 0.848, 0.1332, 0.7739], ["O", 0.7195, 0.7712, 0.8955], ["Al", 0.9002, 0.859, 0.5316], ["Lu", 0.4714, 0.3036, 0.9076], ["O", 0.6294, 0.6316, 0.5749], ["O", 0.7733, 0.9924, 0.8432], ["O", 0.6297, 0.4179, 0.9283], ["Al", 0.0428, 0.0986, 0.9407], ["O", 0.956, 0.8148, 0.6288], ["O", 0.7985, 0.7834, 0.5564], ["O", 0.5574, 0.3604, 0.8186], ["Lu", 0.6208, 0.2354, 0.723], ["O", 0.9891, 0.4839, 0.6612], ["O", 0.6794, 0.0011, 0.5971], ["O", 0.3186, 0.7679, 0.6324], ["Al", 0.0175, 0.3561, 0.6818], ["O", 0.8833, 0.1861, 0.55], ["O", 0.5044, 0.601, 0.6681], ["Lu", 0.8019, 0.453, 0.6644], ["O", 0.1781, 0.0469, 0.949], ["Al", 0.5813, 0.7731, 0.9032], ["O", 0.8856, 0.3055, 0.6912], ["O", 0.4215, 0.4706, 0.9168], ["Lu", 0.0707, 0.6011, 0.709], ["Al", 0.5257, 0.4755, 0.6947], ["O", 0.9462, 0.0129, 0.9615], ["O", 0.7257, 0.3498, 0.7634], ["O", 0.2203, 0.9006, 0.5699], ["O", 0.7812, 0.2593, 0.8411], ["O", 0.9835, 0.1075, 0.8916], ["O", 0.53, 0.8509, 0.6781], ["Al", 0.5279, 0.532, 0.5693], ["O", 0.2831, 0.8439, 0.9687], ["Lu", 0.2949, 0.687, 0.7538], ["O", 0.2881, 0.2114, 0.6803], ["O", 0.3955, 0.5906, 0.5748], ["O", 0.117, 0.1843, 0.8155], ["Lu", 0.0207, 0.8263, 0.771], ["Al", 0.5479, 0.5351, 0.9271], ["O", 0.2822, 0.6451, 0.9405], ["O", 0.2751, 0.0724, 0.5181], ["Lu", 0.2707, 0.0662, 0.584], ["Al", 0.8207, 0.2702, 0.7902], ["Lu", 0.722, 0.8272, 0.8271], ["Lu", 0.6602, 0.933, 0.7098], ["Lu", 0.1179, 0.108, 0.6681], ["Al", 0.5328, 0.0091, 0.5892], ["O", 0.3862, 0.0182, 0.7266], ["O", 0.4052, 0.4082, 0.6781], ["O", 0.9599, 0.5938, 0.5578], ["Al", 0.9902, 0.0933, 0.5499], ["O", 0.9202, 0.8169, 0.8986], ["Al", 0.1471, 0.1237, 0.769], ["Lu", 0.8837, 0.139, 0.7085], ["Lu", 0.6295, 0.7996, 0.5414], ["O", 0.8125, 0.6344, 0.6533], ["O", 0.6368, 0.1528, 0.7912], ["O", 0.8943, 0.4054, 0.9742], ["O", 0.1051, 0.489, 0.8036], ["O", 0.4586, 0.261, 0.7519], ["Al", 0.1866, 0.7493, 0.947], ["O", 0.9889, 0.4184, 0.8812], ["O", 0.1536, 0.4386, 0.9498], ["Al", 0.2912, 0.0964, 0.9215], ["Lu", 0.9859, 0.2552, 0.8559], ["O", 0.1639, 0.6755, 0.5726], ["Al", 0.305, 0.9365, 0.7575], ["O", 0.1487, 0.2733, 0.883], ["O", 0.2652, 0.195, 0.7555], ["O", 0.2774, 0.8372, 0.721], ["O", 0.6301, 0.6999, 0.4864], ["O", 0.5123, 0.8184, 0.9473], ["O", 0.7233, 0.0092, 0.9376], ["Lu", 0.3167, 0.5925, 0.6507], ["Lu", 0.5719, 0.05, 0.9129], ["O", 0.4615, 0.7044, 0.7398], ["Lu", 0.8015, 0.625, 0.5884], ["O", 0.8886, 0.3966, 0.4888], ["Lu", 0.3445, 0.7631, 0.5666], ["Lu", 0.1805, 0.9239, 0.5098], ["Lu", 0.8815, 0.3599, 0.5524], ["O", 0.7134, 0.3042, 0.5324], ["Lu", 0.8628, 0.9851, 0.8992], ["Al", 0.8258, 0.7419, 0.9291], ["O", 0.0858, 0.6669, 0.9724], ["Al", 0.6347, 0.4459, 0.7836], ["O", 0.8592, 0.8804, 0.4804], ["O", 0.1325, 0.6572, 0.653], ["O", 0.233, 0.4694, 0.617], ["O", 0.0885, 0.2743, 0.6484], ["Lu", 0.3194, 0.4228, 0.5641], ["Al", 0.1777, 0.3056, 0.933], ["Al", 0.8755, 0.7589, 0.6685], ["O", 0.5596, 0.7489, 0.811], ["O", 0.2937, 0.7889, 0.5032], ["O", 0.1501, 0.8196, 0.9033], ["O", 0.9491, 0.3267, 0.795], ["O", 0.8409, 0.6043, 0.9408], ["Al", 0.0375, 0.7668, 0.876], ["O", 0.056, 0.114, 0.7279], ["O", 0.5413, 0.5045, 0.7483], ["Lu", 0.2755, 0.3672, 0.7216], ["O", 0.8663, 0.7659, 0.7968], ["Al", 0.0647, 0.6718, 0.534], ["Al", 0.1301, 0.2731, 0.5975], ["O", 0.3585, 0.8819, 0.8037], ["O", 0.5312, 0.188, 0.9526], ["O", 0.7161, 0.0964, 0.7034]]}, "definitions": "The barrier for holes is the channel's valence edge less the insulator's, and that for electrons is the insulator's conduction edge less the channel's. By our own rule, the glass's valence edge passes over one filled level for every 20 anions, which in oxides usually puts it 0.2 to 0.7 eV under the highest, and with nitrogen can put it further. Its conduction edge passes over up to as many empty levels that are spread over fewer than ten atoms.", "run_times": ["r²SCAN and HSE06 on the channel's crystal in our DFT code (8 atoms): 52 s on 16 vCPUs (AMD EPYC).", "melt, quench and vibrations of the glass with PET-MAD, 6 runs (110 atoms): 2,992 to 3,443 s each on 4 vCPUs (AMD EPYC).", "r²SCAN relaxation of the glass in our DFT code, 6 runs (110 atoms): 153 to 963 s each on 16 vCPUs (AMD EPYC, Intel Xeon).", "levels of the glass in our DFT code, once with HSE06 and twice with dielectric-dependent PBE0, 6 runs (110 atoms): 305 to 1,086 s each on 16 vCPUs (AMD EPYC, Intel Xeon).", "melt and quench of the insulator on the channel with PET-MAD, 10 runs (265 atoms): 552 to 3,161 s each on 16 vCPUs (AMD EPYC, Intel Xeon).", "r²SCAN relaxation of the stack in our DFT code, 10 runs (265 atoms): 304 to 1,078 s each on 16 vCPUs (AMD EPYC, Intel Xeon)."]}